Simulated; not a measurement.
{"material": "Pd(111) on Mo₂C(111) (ζ-Fe₂N structure)", "family": "metal films on conducting carbides and nitrides", "design": {"metal": "Pd(111)", "substrate": "Mo2C(111)"}, "interface": "Pd(111) on Mo₂C(111) (ζ-Fe₂N structure)", "metal_structure": "fcc", "model": "A clean film on a clean face, at 0 K. It is strained to a common cell with at least six of its atoms to a layer, and never to a smaller one or a multiple of that, even where the two lattices match, so it usually meets the face at many different sites. The work of adhesion is the work to part them, or twice the metal's surface energy if that is less. The contact angle follows from it by the Young–Dupré equation.", "method": "r²SCAN+rVV10 with PAW at 450 eV, in the DFT code. The learned potential PET-MAD searched for the face's reconstruction and the film's placing, and DFT relaxed the lowest that it found, with the ceramic's lower half held and the film's outer layers rigid. There is no dipole correction. Each material's crystal and surface energy, and an insulator's band edges, were calculated once beforehand, and aren't among this design's timed runs.", "check_against_measurements": {"summary": "The work of adhesion was compared with published wetting, mostly read at second hand (Samsonov 1980, Xiao 1996, Nicholas 1998, Frage 2002, and others). Nearly all is of liquid drops, whose works were divided by 0.78, the median ratio of the liquids' measured tensions to the calculated surface energies. Only six pairs on these crystals were scored, too few for a verdict. Changes between Ag, Cu, Co and Ni on TiN were 0.89 J/m² off, against 1.68 for predicting none. The one change of substrate was 2.7 J/m² off, against a single doubtful angle for Co on ZrN, so the least change is supported only for a change of metal. On TiN and TiC, Ag, Cu, Co and Sn came out 0.5 to 1.2 J/m² too high. Pairs that reacted in the laboratory or were disputed were left out, though some are allowed here, such as Co on TiC. The angle was not scored, and the height is unchecked. Those six are all on the rock salt structure. Two that were found later, Cu on Mo₂C and Ag on Ti₂SnC, were missed by 0.1 and 0.2 J/m². The second was calculated to wet fully, so its value is just twice silver's surface energy. The other structures are unchecked, as are films of Sb, Bi and compounds.", "properties": {"work of adhesion": {"bar": "missed, with an error in a change of 1.30 J/m² where at most 0.45 was allowed, on 4 independent changes where 8 were needed", "least_change_taken_as_resolved": "1.5 J/m²"}}}, "work_of_adhesion_J_per_m2": 3.78, "work_to_part_J_per_m2": 3.83, "work_to_part_before_sides_relax_J_per_m2": 4.47, "work_to_part_by_PET_MAD_J_per_m2": 3.06, "given_back_as_sides_relax_J_per_m2": {"film": 0.41, "ceramic": 0.23}, "contact_angle_degrees": 0, "metal_surface_energy_J_per_m2": 1.89, "ceramic_surface_energy_mean_of_both_faces_J_per_m2": 3.09, "first_layer_above_highest_ceramic_atom_angstrom": 1.57, "first_layer_to_nearest_ceramic_atom": {"Pd–Mo": {"least_angstrom": 2.35, "mean_angstrom": 2.64, "film_atoms": 15, "film_atoms_near_the_least": 11, "near_means_within_angstrom": 0.35}, "Pd–C": {"least_angstrom": 2.25, "mean_angstrom": 3.01, "film_atoms": 15, "film_atoms_near_the_least": 3, "near_means_within_angstrom": 0.35}}, "in_the_top_angstrom_of_a_cell_of_the_bare_face": "3 Mo and 2 C", "area_angstrom2": 98.0, "film_principal_strains": [0.0323, -0.0353], "angle_as_laid_between_film_shortest_in_plane_bond_and_face_shortest_repeat_degrees": 0.0, "k_mesh": [3, 2, 1], "crystals": ["Mo₂C is indexed in Pbcn, with a = 4.718 Å, b = 6.040 Å, c = 5.197 Å, as DFT relaxed it. It started from the Materials Project's entry mp-1552, which PET-MAD relaxed first."], "structure_relaxed_by_PET_MAD": {"cell_angstrom": [[3.848, 6.978, 0.0], [-10.191, 6.978, 0.0], [0.0, 0.0, 27.932]], "elements": ["Mo", "Mo", "Mo", "Mo", "Mo", "Mo", "C", "C", "C", "C", "Mo", "Mo", "Mo", "Mo", "C", "C", "C", "C", "Mo", "Mo", "Mo", "Mo", "Mo", "Mo", "Mo", "Mo", "Mo", "Mo", "Mo", "Mo", "C", "C", "C", "C", "Mo", "Mo", "Mo", "Mo", "C", "C", "C", "C", "Mo", "Mo", "Mo", "Mo", "Mo", "Mo", "Mo", "Mo", "Mo", "Mo", "Mo", "Mo", "C", "C", "C", "C", "Mo", "Mo", "Mo", "Mo", "C", "C", "C", "C", "Mo", "Mo", "Mo", "Mo", "Mo", "Mo", "Pd", "Pd", "Pd", "Pd", "Pd", "Pd", "Pd", "Pd", "Pd", "Pd", "Pd", "Pd", "Pd", "Pd", "Pd", "Pd", "Pd", "Pd", "Pd", "Pd", "Pd", "Pd", "Pd", "Pd", "Pd", "Pd", "Pd", "Pd", "Pd", "Pd", "Pd", "Pd", "Pd", "Pd", "Pd", "Pd", "Pd", "Pd", "Pd", "Pd", "Pd", "Pd", "Pd", "Pd", "Pd", "Pd", "Pd", "Pd", "Pd", "Pd", "Pd", "Pd", "Pd", "Pd", "Pd", "Pd", "Pd", "Pd", "Pd", "Pd"], "positions_angstrom": [[-7.443, 7.814, 5.5], [-0.423, 7.814, 5.5], [-4.638, 7.441, 6.064], [2.382, 7.441, 6.064], [-2.413, 5.487, 6.278], [-5.585, 12.465, 6.278], [-6.003, 9.079, 6.064], [-2.832, 2.102, 6.064], [2.575, 5.328, 6.086], [-4.445, 5.328, 6.086], [0.549, 5.262, 6.608], [-6.471, 5.262, 6.608], [-7.503, 10.36, 6.91], [-4.332, 3.382, 6.91], [0.608, 3.217, 6.891], [-2.564, 10.195, 6.891], [-0.928, 6.743, 7.039], [-7.948, 6.743, 7.039], [-4.608, 10.121, 7.264], [-1.436, 3.144, 7.264], [-9.464, 8.181, 7.472], [-2.444, 8.181, 7.472], [-6.464, 7.887, 8.03], [0.555, 7.887, 8.03], [2.688, 6.031, 8.271], [-4.332, 6.031, 8.271], [-1.433, 5.739, 8.809], [-4.605, 12.717, 8.809], [0.778, 3.809, 9.06], [-2.394, 10.786, 9.06], [-9.906, 7.17, 9.286], [-2.886, 7.17, 9.286], [-1.3, 3.682, 9.286], [-4.472, 10.659, 9.286], [-6.55, 10.526, 9.51], [-3.379, 3.549, 9.51], [-4.303, 8.638, 9.879], [-1.14, 1.658, 9.881], [-6.38, 8.494, 10.07], [0.631, 8.495, 10.074], [2.206, 4.984, 10.071], [-4.812, 4.986, 10.084], [-8.461, 8.35, 10.258], [-1.448, 8.361, 10.296], [0.771, 6.441, 10.556], [-6.244, 6.444, 10.57], [-6.524, 13.108, 11.073], [-3.345, 6.15, 11.07], [-1.212, 4.302, 11.317], [-4.341, 11.333, 11.269], [1.797, 3.923, 11.862], [-5.211, 3.983, 11.898], [-6.268, 8.983, 12.115], [0.772, 8.967, 12.116], [0.281, 5.424, 12.276], [-6.682, 5.456, 12.337], [-8.339, 8.874, 12.305], [-1.279, 8.919, 12.391], [-0.191, 1.738, 12.556], [-3.341, 8.77, 12.488], [-1.188, 6.897, 12.86], [-8.217, 6.882, 12.834], [3.802, 6.736, 13.276], [-3.221, 6.797, 13.206], [-4.848, 10.156, 13.012], [-1.7, 3.114, 13.207], [1.746, 6.571, 13.221], [-5.251, 6.714, 13.265], [-6.272, 11.61, 13.458], [-3.055, 4.686, 13.442], [-0.113, 4.217, 13.848], [-3.489, 11.32, 13.88], [-6.608, 8.412, 14.982], [-8.084, 10.905, 15.388], [-0.891, 3.728, 16.061], [-2.276, 6.063, 15.577], [-3.84, 8.311, 15.328], [-5.334, 10.673, 15.747], [-6.843, 13.296, 15.517], [0.534, 6.196, 15.583], [-0.998, 8.362, 15.477], [-2.454, 10.553, 15.886], [-7.929, 6.183, 15.615], [-9.409, 8.629, 15.303], [1.72, 8.633, 14.861], [-3.645, 3.744, 15.718], [-5.182, 5.988, 15.678], [-6.505, 6.824, 17.895], [-7.948, 9.122, 17.683], [-0.551, 2.058, 17.96], [-2.236, 4.51, 18.05], [-3.704, 6.794, 17.865], [-5.172, 9.08, 17.863], [-6.729, 11.468, 17.897], [0.733, 4.459, 17.956], [-0.841, 6.765, 17.887], [-2.364, 9.024, 17.967], [-3.936, 11.459, 17.963], [-9.272, 6.809, 17.886], [1.966, 6.792, 17.857], [0.486, 9.059, 17.832], [-4.976, 4.458, 18.012], [-6.35, 5.186, 20.185], [-7.875, 7.512, 20.185], [-0.492, 0.535, 20.185], [-2.017, 2.86, 20.185], [-3.542, 5.186, 20.185], [-5.067, 7.512, 20.185], [-6.592, 9.838, 20.185], [0.791, 2.86, 20.185], [-0.734, 5.186, 20.185], [-2.259, 7.512, 20.185], [-3.784, 9.838, 20.185], [-5.31, 12.164, 20.185], [2.074, 5.186, 20.185], [0.549, 7.512, 20.185], [-0.976, 9.838, 20.185], [-6.512, 8.288, 22.432], [-8.037, 10.613, 22.432], [-0.653, 3.636, 22.432], [-2.178, 5.962, 22.432], [-3.704, 8.288, 22.432], [-5.229, 10.613, 22.432], [-6.754, 12.939, 22.432], [0.629, 5.962, 22.432], [-0.896, 8.288, 22.432], [-2.421, 10.613, 22.432], [-7.794, 5.962, 22.432], [-9.32, 8.288, 22.432], [1.912, 8.288, 22.432], [-3.461, 3.636, 22.432], [-4.986, 5.962, 22.432]]}, "structure_relaxed_by_DFT": {"cell_angstrom": [[3.848, 6.978, 0.0], [-10.191, 6.978, 0.0], [0.0, 0.0, 27.932]], "elements": ["Mo", "Mo", "Mo", "Mo", "Mo", "Mo", "C", "C", "C", "C", "Mo", "Mo", "Mo", "Mo", "C", "C", "C", "C", "Mo", "Mo", "Mo", "Mo", "Mo", "Mo", "Mo", "Mo", "Mo", "Mo", "Mo", "Mo", "C", "C", "C", "C", "Mo", "Mo", "Mo", "Mo", "C", "C", "C", "C", "Mo", "Mo", "Mo", "Mo", "Mo", "Mo", "Mo", "Mo", "Mo", "Mo", "Mo", "Mo", "C", "C", "C", "C", "Mo", "Mo", "Mo", "Mo", "C", "C", "C", "C", "Mo", "Mo", "Mo", "Mo", "Mo", "Mo", "Pd", "Pd", "Pd", "Pd", "Pd", "Pd", "Pd", "Pd", "Pd", "Pd", "Pd", "Pd", "Pd", "Pd", "Pd", "Pd", "Pd", "Pd", "Pd", "Pd", "Pd", "Pd", "Pd", "Pd", "Pd", "Pd", "Pd", "Pd", "Pd", "Pd", "Pd", "Pd", "Pd", "Pd", "Pd", "Pd", "Pd", "Pd", "Pd", "Pd", "Pd", "Pd", "Pd", "Pd", "Pd", "Pd", "Pd", "Pd", "Pd", "Pd", "Pd", "Pd", "Pd", "Pd", "Pd", "Pd", "Pd", "Pd", "Pd", "Pd"], "positions_angstrom": [[-7.443, 7.814, 5.5], [-0.423, 7.814, 5.5], [-4.638, 7.441, 6.064], [2.382, 7.441, 6.064], [-2.413, 5.487, 6.278], [-5.585, 12.465, 6.278], [-6.003, 9.079, 6.064], [-2.832, 2.102, 6.064], [2.575, 5.328, 6.086], [-4.445, 5.328, 6.086], [0.549, 5.262, 6.608], [-6.471, 5.262, 6.608], [-7.503, 10.36, 6.91], [-4.332, 3.382, 6.91], [0.608, 3.217, 6.891], [-2.564, 10.195, 6.891], [-0.928, 6.743, 7.039], [-7.948, 6.743, 7.039], [-4.608, 10.121, 7.264], [-1.436, 3.144, 7.264], [-9.464, 8.181, 7.472], [-2.444, 8.181, 7.472], [-6.464, 7.887, 8.03], [0.555, 7.887, 8.03], [2.688, 6.031, 8.271], [-4.332, 6.031, 8.271], [-1.433, 5.739, 8.809], [-4.605, 12.717, 8.809], [0.778, 3.809, 9.06], [-2.394, 10.786, 9.06], [-9.906, 7.17, 9.286], [-2.886, 7.17, 9.286], [-1.3, 3.682, 9.286], [-4.472, 10.659, 9.286], [-6.55, 10.526, 9.51], [-3.379, 3.549, 9.51], [-4.298, 8.646, 9.881], [-1.132, 1.659, 9.867], [-6.376, 8.508, 10.081], [0.635, 8.506, 10.082], [2.199, 4.964, 10.088], [-4.813, 4.969, 10.094], [-8.469, 8.366, 10.27], [-1.46, 8.363, 10.318], [0.757, 6.436, 10.529], [-6.257, 6.436, 10.553], [-6.527, 13.111, 11.05], [-3.343, 6.14, 11.048], [-1.202, 4.315, 11.29], [-4.344, 11.36, 11.264], [1.785, 3.938, 11.878], [-5.24, 3.974, 11.881], [-6.256, 9.017, 12.124], [0.767, 8.989, 12.129], [0.267, 5.452, 12.242], [-6.689, 5.471, 12.33], [-8.334, 8.89, 12.334], [-1.282, 8.925, 12.456], [-0.2, 1.752, 12.509], [-3.349, 8.778, 12.488], [-1.187, 6.906, 12.868], [-8.218, 6.906, 12.86], [3.791, 6.764, 13.23], [-3.217, 6.782, 13.184], [-4.845, 10.174, 13.041], [-1.677, 3.137, 13.183], [1.734, 6.59, 13.235], [-5.25, 6.723, 13.262], [-6.26, 11.652, 13.452], [-3.06, 4.676, 13.441], [-0.109, 4.266, 13.846], [-3.471, 11.336, 13.897], [-6.64, 8.41, 14.972], [-8.087, 10.912, 15.299], [-0.887, 3.797, 16.03], [-2.316, 6.161, 15.509], [-3.871, 8.371, 15.291], [-5.341, 10.658, 15.688], [-6.871, 13.318, 15.489], [0.513, 6.229, 15.544], [-0.962, 8.434, 15.28], [-2.412, 10.573, 15.854], [-7.99, 6.197, 15.583], [-9.451, 8.658, 15.223], [1.752, 8.666, 14.856], [-3.62, 3.809, 15.698], [-5.23, 6.033, 15.645], [-6.54, 6.842, 17.836], [-7.98, 9.136, 17.579], [-0.578, 2.072, 17.872], [-2.263, 4.538, 17.985], [-3.726, 6.809, 17.792], [-5.21, 9.093, 17.81], [-6.735, 11.478, 17.815], [0.743, 4.466, 17.902], [-0.86, 6.776, 17.808], [-2.375, 9.019, 17.884], [-3.944, 11.464, 17.885], [-9.307, 6.824, 17.832], [1.94, 6.806, 17.8], [0.454, 9.072, 17.756], [-4.992, 4.478, 17.959], [-6.342, 5.175, 20.099], [-7.868, 7.5, 20.099], [-0.484, 0.523, 20.099], [-2.009, 2.849, 20.099], [-3.534, 5.175, 20.099], [-5.06, 7.5, 20.099], [-6.585, 9.826, 20.099], [0.799, 2.849, 20.099], [-0.727, 5.175, 20.099], [-2.252, 7.5, 20.099], [-3.777, 9.826, 20.099], [-5.302, 12.152, 20.099], [2.081, 5.175, 20.099], [0.556, 7.5, 20.099], [-0.969, 9.826, 20.099], [-6.504, 8.276, 22.346], [-8.029, 10.602, 22.346], [-0.646, 3.624, 22.346], [-2.171, 5.95, 22.346], [-3.696, 8.276, 22.346], [-5.221, 10.602, 22.346], [-6.746, 12.927, 22.346], [0.637, 5.95, 22.346], [-0.888, 8.276, 22.346], [-2.413, 10.602, 22.346], [-7.787, 5.95, 22.346], [-9.312, 8.276, 22.346], [1.92, 8.276, 22.346], [-3.454, 3.624, 22.346], [-4.979, 5.95, 22.346]]}, "work_of_adhesion_is_capped": "The calculated work to part is larger than the metal's own work of cohesion, so the work of adhesion is the latter. The work to part is the interface's, and a margin of under about 0.1 J/m² doesn't settle which would break first.", "run_times": ["search of a film's placings with PET-MAD (132 atoms): 85 s on 16 vCPUs (Intel Xeon).", "r²SCAN+rVV10 relaxation of a slab, 5 runs (60 to 132 atoms): 73 to 744 s each on 16 vCPUs (AMD EPYC, Intel Xeon)."]}